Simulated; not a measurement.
{"formula": "ScFe6Al6", "space_group": "Immm", "property": "relaxed structure and formation energy", "method": {"name": "r²SCAN", "program": "dft", "known_error": "On magnetic metals in our tests, it missed measured formation enthalpies by 0.08 eV per atom and volumes by 2% on average. Its competing phases and elements may have used any of our builds. Put on one zero, their energies agreed within 0.13 meV per atom in nine of ten, but about one magnetic run in fifty ended in another state."}, "notes": ["A learned potential took the relaxation's first steps, and DFT finished it. No distortion of lower symmetry was looked for, except any that an order of spins or orbitals brings, so the crystal may be unstable against one.", "The hull is built from a list of measured and predicted phases of these elements, in the same method. Most of those were relaxed by a learned potential and then loosely by DFT, which in a few left the potential's cell as it was.", "In our tests the cohesive energies of 22 transition metals missed by 0.4 eV per atom on average, and a compound carries its elements' errors in proportion.", "The states at the Fermi level are averaged over about 0.1 eV.", "A label such as Fe1 counts that element's sites, in the structure's order.", "The formation energy is relative to hcp Sc (ferromagnetic in r²SCAN, unlike the real metal; the moments lower that metal by about 40 meV per Sc atom), ferromagnetic bcc Fe and fcc Al.", "Our list of phases has no other structure of this formula, so none was compared.", "The relaxed crystal is itself among the listed phases, one from the Materials Project.", "r²SCAN puts the magnetic metals Cr, Fe and Co too low in energy beside many of their compounds, so one that has been made can seem unstable, most of all where that element is among its competing phases. In our tests, the formation energies of CoSb, Co₂P, Zr₂Co, HfCo₂, FeGe, FeSi and Cr₃Si lay about 0.1 to 0.2 eV per atom above measured ones, but those of Pt's alloys with Cr or Fe (CrPt₃, FePt, FePt₃ and Fe₃Pt) lay about as far below.", "r²SCAN can give a metal moments that are too large, or that the real one lacks, and can choose the wrong order."], "structure": {"cell": {"a": 4.931, "b": 8.484, "c": 8.528}, "sites": [["Sc", "2a", 0, 0, 0], ["Fe", "4h", 0, 0.2596, 0.5], ["Fe", "8k", 0.25, 0.25, 0.25], ["Al", "4g", 0, 0.3333, 0], ["Al", "4i", 0, 0, 0.3437], ["Al", "4j", 0.5, 0, 0.1854]], "relaxed_in": "r²SCAN", "before_relaxation": {"source": "a calculated one from the Materials Project", "space_group": "Immm", "cell": {"a": 4.928, "b": 8.469, "c": 8.523}, "sites": [["Sc", "2a", 0, 0, 0], ["Fe", "4h", 0, 0.2594, 0.5], ["Fe", "8k", 0.25, 0.25, 0.25], ["Al", "4g", 0, 0.3337, 0], ["Al", "4i", 0, 0, 0.3438], ["Al", "4j", 0.5, 0, 0.1853]]}}, "values": {"formation_energy_eV_per_atom": -0.339, "energy_above_hull_meV_per_atom": 0, "cohesive_energy_eV_per_atom": 4.46, "band_gap_eV": 0.0, "states_at_fermi_level_per_eV_per_atom": 0.43, "unenhanced_sommerfeld_coefficient_mJ_per_K2_per_mol_of_atoms": 1.02, "density_g_per_cm3": 5.04, "volume_Å3_per_atom": 13.72, "magnetic_order": "ferromagnetic", "kind_of_order_is_decided_in_this_method": true, "net_moment_μB_per_formula_unit": 11.67, "dimensions_of_bonding": 3, "is_polar": false, "nearest_neighbours_Å": {"Fe–Fe": 2.46, "Fe–Al": 2.51, "Sc–Al": 2.83}, "neighbours": {"Sc": "8 Al (2 at 2.83 and 6 at 2.93 Å) and 12 Fe (4 at 3.20 and 8 at 3.25 Å)", "Fe1": "4 Fe at 2.46 Å, 6 Al (2 at 2.57, 2 at 2.58 and 2 at 2.59 Å) and 2 Sc at 3.20 Å [distorted icosahedron]", "Fe2": "4 Fe (2 at 2.46 and 2 at 2.47 Å), 6 Al (2 at 2.51, 2 at 2.56 and 2 at 2.58 Å) and 2 Sc at 3.25 Å [icosahedron]", "Al1": "6 Fe (4 at 2.56 and 2 at 2.59 Å), 1 Sc at 2.83 Å and 7 Al (1 at 2.83, 2 at 3.03 and 4 at 3.14 Å)", "Al2": "6 Fe (2 at 2.57 and 4 at 2.58 Å), 7 Al (1 at 2.67, 2 at 2.81 and 4 at 3.14 Å) and 1 Sc at 2.93 Å", "Al3": "6 Fe (4 at 2.51 and 2 at 2.58 Å), 5 Al (2 at 2.81, 2 at 3.03 and 1 at 3.16 Å) and 2 Sc at 2.93 Å"}, "lowest_mixture_of_other_formulas": [{"formula": "ScFe5Al7", "space_group": "Imm2", "share_of_atoms": 0.455, "formation_energy_eV_per_atom": -0.354, "structure_is_by_analogy": true}, {"formula": "Sc2Fe9Al8", "space_group": "R-3m", "share_of_atoms": 0.399, "formation_energy_eV_per_atom": -0.326, "structure_is_by_analogy": true}, {"formula": "Fe2Al", "space_group": "P-3m1", "share_of_atoms": 0.147, "formation_energy_eV_per_atom": -0.227, "structure_is_from": "Alexandria"}], "energy_above_that_mixture_meV_per_atom": -15}, "run_times": {"relaxation_and_ground_state": ["r²SCAN single point, 2 runs (13 atoms): 10 s (256 k-points, light settings) and 11 s (48 k-points, spin-polarised) on 4 vCPUs (AMD EPYC).", "r²SCAN single point, 21 runs (spin-polarised): from 9 s (13 atoms, 256 k-points, light settings) to 87 s (52 atoms, 144 k-points) on 16 vCPUs (AMD EPYC), summing to 8.2 min.", "r²SCAN relaxation, 5 runs (spin-polarised): from 19 s (13 atoms, 500 k-points, 3 steps) to 76 s (52 atoms, 64 k-points, 4 steps) on 16 vCPUs (AMD EPYC), summing to 3.5 min.", "r²SCAN single point (13 atoms, 256 k-points, spin-polarised, light settings): 19 s on 16 vCPUs (AMD EPYC).", "r²SCAN single point with band energies (13 atoms, 576 k-points, bands at 228 k-points, spin-polarised): 28 s on 16 vCPUs (AMD EPYC).", "Together these used 3.4 vCPU-hours."]}}